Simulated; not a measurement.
{"formula": "Cs3Bi2Br9", "space_group": "P-3m1", "property": "doping limits", "method": {"name": "r²SCAN+rVV10 supercells of the charged native defects, at one k-point, corrected for their size, and set against HSE06's band edges", "program": "VASP 6.6.1, with our DFT code for the band edges and the permittivity, and pydefect 0.10.1 for the correction", "known_error": "Where two crystals' limits differed by 0.75 eV or more, the one with the lower value had reached the higher measured carrier density in 26 of 26 p-type pairs, mostly against three oxides, and 36 of 47 n-type ones, and in wide gaps the limits can be too hopeful by 0.7 eV or more."}, "notes": ["A limit is the Fermi level at which the first of these native defects costs nothing, and says nothing of whether a dopant dissolves or is shallow. The growth may be as rich in Br as the element is at 0 K, and isn't limited by the hot gas.", "The remaining notes are on the crystal's structure and ground state.", "Without spin–orbit coupling, the gap in r²SCAN+rVV10 of a compound of Pb, Bi or Po can be far wider than the real one, as it is in PbTe and Bi₂Te₃.", "With spin–orbit coupling a gap in r²SCAN+rVV10 is usually too narrow, so it needn't be nearer the real one than the gap without."], "caution": "Some of these results are doubtful; see the notes after them.", "values": {"host_band_gap_eV": 3.13, "p_type_limit_above_valence_band_eV": null, "n_type_limit_below_conduction_band_eV": null, "growth_for_these_limits": "the best for each doping"}, "structure": {"cell": {"a": 7.896, "c": 9.798}, "sites": [["Cs", "1a", 0, 0, 0], ["Cs", "2d", "1/3", "2/3", 0.336], ["Bi", "2d", "1/3", "2/3", 0.8068], ["Br", "3e", 0.5, 0, 0], ["Br", "6i", 0.1638, 0.8362, 0.6593]], "relaxed_in": "r²SCAN+rVV10", "starting_structure": "a measured one from the Crystallography Open Database"}, "ground_state": {"method": "r²SCAN+rVV10", "program": "our DFT code", "energy_above_hull_meV_per_atom": 0, "magnetic_order": "none"}, "notes_on_the_results": {"notes": ["The limits are from vacancies of Cs, Bi and Br; interstitial Cs, Bi and Br; the antisites Br on Cs, Br on Bi, Cs on Br, Bi on Br, Bi on Cs and Cs on Bi. Net charges are in brackets, with any spin. With its electrons paired, each is taken at its usual charges, or, if it has none, at growing charges of both signs, up to one that is too great for it, and beyond 4 only as far as its ions' full charges lead. Unpaired electrons are tried where one of those states has a level for them. A listed state needn't be the defect's stable one anywhere in the gap, and at a high charge may include carriers that the host traps beside it. The supercell has 56 atoms, and its images lie 9.8 Å apart. There, at one mean-value k-point, away from Γ, VASP relaxed 96 defect structures with PBEsol, and then, with r²SCAN+rVV10, each defect's best at each charge that it held. A relaxation stops, often at its first step in the second functional, once it is predicted to gain under 4 meV more in the first or 8 meV in the second, and that gain is counted. One that runs out of steps may have up to 50 meV left. The size correction (after Kumagai and Oba) uses a static permittivity taken as 9.5 to 9.7 by axis. In our DFT code's perturbation theory with r²SCAN a polar vibration is too near zero in frequency to fix the permittivity, and that vibration is taken as real and very soft.", "Aligned by the mean electrostatic potential, HSE06's valence-band top lies 0.24 eV below r²SCAN+rVV10's, and its conduction-band bottom 0.14 eV above r²SCAN+rVV10's, whose gap is 2.75 eV with the supercell's settings. These values leave out spin–orbit coupling, which narrows the ground state's gap by 0.85 eV. HSE06 can make a gap this wide too narrow, and both limits too hopeful. In our tests the limits were up to 0.7 eV too hopeful in main-group oxides and nitrides, and the gaps fell shortest in salts, while those of titanates and a tantalate were about right. The chemical potentials are bounded by the crystal's competing phases, calculated in our DFT code with r²SCAN+rVV10 at 0 K. Any lower form of its own formula is ignored.", "p-type limit: not settled, since the whole cell rearranged around interstitial Bi (5+), which might pin first. The structures that did settle put it at −0.15 eV or more, counted from the valence-band top into the gap. Only with the Fermi level at that value would interstitial Bi (3+) cost nothing. This is with chemical potentials, counted from the elements at 0 K, of −4.23 eV for Cs, −3.35 eV for Bi and −0.06 eV for Br, in equilibrium with solid CsBr₃ from the Materials Project and solid CsBr₄ (structure by analogy).", "In that growth, with the Fermi level at the valence-band top, the formation energies, in the order in which the donors would pin it, are 0.45 eV for interstitial Bi (3+), 0.34 eV for the Br vacancy (+), 0.37 eV for interstitial Br (+), 0.92 eV for Cs on Br (2+), 0.94 eV for Bi on Cs (2+), 2.04 eV for Bi on Br (4+), 2.38 eV for Bi on Br (3+, spin 1/2), 1.62 eV for Br on Bi (2+), 0.87 eV for interstitial Cs (+), 2.31 eV for interstitial Bi (2+, spin 1/2), 1.36 eV for Br on Bi (+, spin 1/2), 3.19 eV for Bi on Br (2+), 2.34 eV for Bi on Cs (+, spin 1/2), 2.64 eV for Cs on Br (+, spin 1/2) and 4.89 eV for Bi on Br (+, spin 1/2). Where a defect costs more at a greater charge, by these energies it never takes that charge with the Fermi level in the gap. Interstitial Bi (3+) has 6 Br at 2.80 Å.", "n-type limit: not settled, since the whole cell rearranged around one form of Br on Cs (2−), which might pin first. The structures that did settle put it at 0.57 eV or more, counted from the conduction-band bottom into the gap. With the Fermi level at that value, the Cs vacancy (−) costs nothing. This is with chemical potentials, counted from the elements at 0 K, of −3.04 eV for Cs, 0.00 eV for Bi and −1.20 eV for Br, in equilibrium with elemental Bi and solid Cs₃BiBr₆ from OQMD. The limit depends on how stable solid Cs₃BiBr₆ really is, for which only a predicted structure was used.", "In that growth, with the Fermi level at the conduction-band bottom, the formation energies, in the order in which the acceptors would pin it, are −0.57 eV for the Cs vacancy (−), −0.37 eV for interstitial Br (−), −0.66 eV for Br on Cs (2−), −0.74 eV for the Bi vacancy (3−), 0.39 eV for Cs on Bi (2−), 0.60 eV for the Bi vacancy (2−, spin 1/2), 1.46 eV for Br on Bi (4−), 0.43 eV for the Br vacancy (−), 1.47 eV for Br on Cs (−, spin 1/2), 3.07 eV for Cs on Br (2−), 2.67 eV for Cs on Bi (−, spin 1/2) and 3.10 eV for Cs on Br (−, spin 1/2). For Br on Cs (4−), Br on Bi (2−), a lower form of Br on Bi (4−), Br on Bi (3−), a lower form of Cs on Br (2−), Bi on Br (2−) and Bi on Br (4−) there is only a rough estimate from PBEsol, by which each would pin the Fermi level later. Around the Cs vacancy (−), its 12 nearest Br (at first 3.95 to 4.02 Å away) move about 0.1 Å outwards.", "Interstitial Bi (5+), interstitial Bi (4+), Br on Cs (2+), Br on Cs (+), Br on Bi (4+), Br on Bi (3+), Cs on Br (4+), Cs on Br (3+), Bi on Cs (4+) and Bi on Cs (3+) are left out, since each doesn't hold that charge here, and takes electrons from the valence band or from distant atoms. Cs on Br (4−) is left out, since it doesn't hold that charge here, and gives electrons to the conduction band or to distant atoms. Whether a defect holds a charge was tested only in PBEsol or r²SCAN, so a state that is left out might be held with the Fermi level between r²SCAN's band edge and HSE06's.", "Another form of this crystal is 4 meV per atom lower, so this one may be unstable to a distortion that this supercell can't hold."]}, "run_times": {"this_property": ["Our DFT code, r²SCAN single point, 2 runs (14 atoms): 8 s (18 k-points) and 23 s (100 k-points) on 4 vCPUs (AMD EPYC).", "Our DFT code, r²SCAN single point with band energies (14 atoms, 18 k-points, bands at 45 k-points): 11 s on 16 vCPUs (AMD EPYC).", "Our DFT code, r²SCAN single point with band energies (14 atoms, 18 k-points, bands at 15 k-points): 18 s on 4 vCPUs (AMD EPYC).", "Our DFT code, HSE06 single point with band energies (14 atoms, 18 k-points, bands at 2 k-points): 85 s on 16 vCPUs (Intel Xeon).", "Our DFT code, r²SCAN single point with band energies (14 atoms, 36 k-points, bands at 4 k-points): 14 s on 4 vCPUs (Intel Xeon).", "Our DFT code, r²SCAN DFPT Γ-point phonons, permittivity and Born charges with their ground state (14 atoms, 36 k-points, further k-points of its own for the field's response): 56 s on 16 vCPUs (Intel Xeon).", "pydefect, finite-size charge corrections, 123 runs: 1 to 3 s each on 4 vCPUs, summing to 4.7 min.", "Our DFT code, r²SCAN DFPT permittivity and Born charges with their ground state (14 atoms, 36 k-points, further k-points of its own for the field's response): 15 s on 16 vCPUs (AMD EPYC).", "Our DFT code, RPA@r²SCAN dielectric matrix at one q-point with its ground state (14 atoms, 1 k-point, 2,207 empty bands, 100 eV screening cutoff): 48 s on 16 vCPUs (AMD EPYC).", "Our DFT code, DD-RSH-CAM single point (14 atoms, 18 k-points): 1.7 min on 16 vCPUs (AMD EPYC).", "Our DFT code, DD-RSH-CAM's screened stand-in single point with band energies (14 atoms, 18 k-points, bands at 2 k-points): 1.9 min on 16 vCPUs (Intel Xeon).", "Its runs, timed or not, include those on the perfect crystal, and any on an element, but not those behind its hull of competing phases."]}}